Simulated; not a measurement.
{"formula": "(NH4)3Ga2(PO4)3", "space_group": "C2/c", "property": "effective masses", "method": {"name": "r²SCAN without spin–orbit coupling or phonons, as the bare bands' conductivity masses, averaged over each edge's carriers at 300 K", "program": "The DFT code and BoltzTraP2 26.3.1", "known_error": "We have no test on bands as narrow as its holes', whose masses depend strongly on the functional, and whose real carriers often hop as small polarons, while in our tests the electrons' masses of 12 semiconductors were 8% off HSE06's."}, "notes": ["A carrier's mass is the harmonic mean over directions.", "The distance to the next band is the least at one k-point, among the states within 0.1 eV of the edge.", "The remaining notes are on the crystal's structure and ground state.", "The gap in r²SCAN is typically 20 to 30% too narrow, by our tests."], "structure": {"cell": {"a": 13.373, "b": 10.222, "c": 9.063, "beta": 110.59}, "sites": [["N", "4e", 0, 0.0975, 0.25], ["N", "8f", 0.1112, 0.2047, 0.9605], ["H", "8f", 0.0415, 0.0347, 0.1998], ["H", "8f", 0.0322, 0.1758, 0.9351], ["H", "8f", 0.0527, 0.1548, 0.3335], ["H", "8f", 0.1125, 0.2568, 0.864], ["H", "8f", 0.1379, 0.2655, 0.0569], ["H", "8f", 0.1592, 0.1228, 0.978], ["Ga", "8f", 0.1669, 0.4249, 0.5781], ["P", "4e", 0, 0.505, 0.25], ["P", "8f", 0.2083, 0.1246, 0.6613], ["O", "8f", 0.0508, 0.4121, 0.3913], ["O", "8f", 0.0805, 0.404, 0.715], ["O", "8f", 0.0925, 0.1023, 0.6443], ["O", "8f", 0.2147, 0.4139, 0.1713], ["O", "8f", 0.2315, 0.0444, 0.5336], ["O", "8f", 0.2369, 0.2702, 0.6548]], "relaxed_in": "r²SCAN", "starting_structure": "a calculated one from the Materials Project"}, "values": {"electron_mass_mₑ": 0.49, "electron_masses_by_direction_mₑ": {"at 10° from the normal to the ab plane": 0.46, "along b": 0.48, "at 10° from a": 0.53}, "electron_density_of_states_mass_mₑ": 0.48, "effective_density_of_conduction_states_at_300_K_per_cm3": 8.4e+18, "conduction_bottom_at": "Γ", "distance_to_the_next_conduction_band_eV": 1.6, "hole_mass_mₑ": 4.3, "hole_masses_by_direction_mₑ": {"at 9° from a": 2.2, "along b": 5.8, "at 9° from the normal to the ab plane": 14}, "hole_density_of_states_mass_mₑ": 4.7, "effective_density_of_valence_states_at_300_K_per_cm3": 2.5e+20, "valence_top_at": "Γ", "distance_to_the_next_valence_band_eV": 0.0}, "ground_state": {"method": "r²SCAN", "program": "dft", "energy_above_hull_meV_per_atom": 0, "magnetic_order": "none"}, "run_times": {"this_property": ["r²SCAN single point with band energies, 5 runs (64 atoms, 18 k-points): from 16 s (bands at 32 k-points) to 74 s (bands at 320 k-points) on 16 vCPUs (AMD EPYC), summing to 4.3 min.", "BoltzTraP2, band interpolation and Boltzmann transport (64 atoms, 10 bands, 261 irreducible k-points): 4 s on 4 vCPUs (AMD EPYC).", "Together these used 69 vCPU-minutes."]}}